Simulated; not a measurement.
{"formula": "CrP4O11", "space_group": "P-1", "property": "electric field gradients and quadrupole couplings", "method": {"name": "r²SCAN+U (U = 1 eV on Cr)", "program": "dft", "known_error": "In our tests on 74 crystals, none a known magnet or with a U, 83 quadrupole couplings lay typically 10% from the measured ones, but small ones can be far off, and in four salts with nearly degenerate d orbitals Fe's Mössbauer splittings were mostly 1.6 to 3 times too large."}, "notes": ["The gradients are for atoms at rest. Vzz is the tensor's principal value of largest size. A coupling is the size of eQVzz/h, for the isotope's tabulated quadrupole moment Q (Stone, IAEA, INDC(NDS)-0833, 2021). A site's number counts its element's sites in the structure's order.", "The gradients are those of the magnetic state, whose order, uneven filling of the orbitals or slight distortion can give a site a gradient or an asymmetry that the structure's symmetry forbids. Where it makes a site's atoms differ, the largest is given. An NQR line leaves out the hyperfine field of that order, which would split it.", "The remaining notes are on the crystal's structure and ground state.", "In our tests on oxides, the gap in r²SCAN with a U missed measured ones by 0.5 eV on average, and was about as often too wide as too narrow.", "r²SCAN+U can choose the wrong magnetic order, or give one to a crystal that really has none."], "caution": "The crystal's structure or ground state is in some doubt; see the notes after the results.", "structure": {"cell": {"a": 9.39, "b": 9.468, "c": 10.768, "alpha": 69.35, "beta": 70.69, "gamma": 89.19}, "sites": [["Cr", "2i", 0.2291, 0.2698, 0.499], ["Cr", "2i", 0.2562, 0.7716, 0.9865], ["P", "2i", 0.092, 0.4419, 0.2461], ["P", "2i", 0.1012, 0.9018, 0.2426], ["P", "2i", 0.0983, 0.2272, 0.097], ["P", "2i", 0.2325, 0.5814, 0.6193], ["P", "2i", 0.2598, 0.9105, 0.4399], ["P", "2i", 0.4144, 0.1002, 0.7176], ["P", "2i", 0.4185, 0.2375, 0.9297], ["P", "2i", 0.4411, 0.5757, 0.7771], ["O", "2i", 0.0375, 0.7523, 0.9401], ["O", "2i", 0.051, 0.1851, 0.6867], ["O", "2i", 0.0938, 0.0792, 0.2249], ["O", "2i", 0.0815, 0.3385, 0.3896], ["O", "2i", 0.0811, 0.5392, 0.7526], ["O", "2i", 0.1528, 0.3557, 0.1362], ["O", "2i", 0.1832, 0.592, 0.1762], ["O", "2i", 0.1947, 0.8501, 0.3497], ["O", "2i", 0.1834, 0.0256, 0.4886], ["O", "2i", 0.1995, 0.904, 0.1025], ["O", "2i", 0.2354, 0.5221, 0.511], ["O", "2i", 0.2397, 0.2316, 0.9635], ["O", "2i", 0.2611, 0.7613, 0.5674], ["O", "2i", 0.3018, 0.9674, 0.8129], ["O", "2i", 0.3284, 0.6311, 0.8765], ["O", "2i", 0.3577, 0.526, 0.686], ["O", "2i", 0.381, 0.2221, 0.6032], ["O", "2i", 0.4113, 0.3335, 0.3157], ["O", "2i", 0.4317, 0.9644, 0.3503], ["O", "2i", 0.478, 0.4108, 0.863], ["O", "2i", 0.4745, 0.1822, 0.8031], ["O", "2i", 0.4664, 0.1585, 0.0494]], "relaxed_in": "r²SCAN+U (U = 1 eV on Cr)", "starting_structure": "a calculated one from the Materials Project"}, "values": {"sites": {"Cr1": {"Vzz_1e21_V_per_m2": -6.19, "asymmetry": 0.07, "isotope": "53Cr", "quadrupole_coupling_size_MHz": 22.4, "highest_NQR_line_MHz": 11.2}, "Cr2": {"Vzz_1e21_V_per_m2": -5.76, "asymmetry": 0.12, "isotope": "53Cr", "quadrupole_coupling_size_MHz": 20.9, "highest_NQR_line_MHz": 10.5}, "P1": {"Vzz_1e21_V_per_m2": -9.18, "asymmetry": 0.43}, "P2": {"Vzz_1e21_V_per_m2": -8.95, "asymmetry": 0.49}, "P3": {"Vzz_1e21_V_per_m2": -6.78, "asymmetry": 0.27}, "P4": {"Vzz_1e21_V_per_m2": -6.75, "asymmetry": 0.3}, "P5": {"Vzz_1e21_V_per_m2": -7.13, "asymmetry": 0.2}, "P6": {"Vzz_1e21_V_per_m2": -8.93, "asymmetry": 0.45}, "P7": {"Vzz_1e21_V_per_m2": -7.17, "asymmetry": 0.29}, "P8": {"Vzz_1e21_V_per_m2": -8.66, "asymmetry": 0.52}, "O1": {"Vzz_1e21_V_per_m2": 8.17, "asymmetry": 0.13, "Vzz_axis": "towards a neighbouring P", "isotope": "17O", "quadrupole_coupling_size_MHz": 5.06, "highest_NQR_line_MHz": 1.51}, "O2": {"Vzz_1e21_V_per_m2": 9.31, "asymmetry": 0.02, "Vzz_axis": "towards a neighbouring P", "isotope": "17O", "quadrupole_coupling_size_MHz": 5.77, "highest_NQR_line_MHz": 1.73}, "O3": {"Vzz_1e21_V_per_m2": 13.9, "asymmetry": 0.39, "Vzz_axis": "at 21° to its shortest bond (to P)", "isotope": "17O", "quadrupole_coupling_size_MHz": 8.63, "highest_NQR_line_MHz": 2.52}, "O4": {"Vzz_1e21_V_per_m2": 8.9, "asymmetry": 0.19, "Vzz_axis": "towards a neighbouring P", "isotope": "17O", "quadrupole_coupling_size_MHz": 5.51, "highest_NQR_line_MHz": 1.64}, "O5": {"Vzz_1e21_V_per_m2": 13.7, "asymmetry": 0.42, "Vzz_axis": "at 25° to its shortest bond (to P)", "isotope": "17O", "quadrupole_coupling_size_MHz": 8.45, "highest_NQR_line_MHz": 2.45}, "O6": {"Vzz_1e21_V_per_m2": 14.3, "asymmetry": 0.36, "Vzz_axis": "at 20° to its shortest bond (to P)", "isotope": "17O", "quadrupole_coupling_size_MHz": 8.82, "highest_NQR_line_MHz": 2.58}, "O7": {"Vzz_1e21_V_per_m2": 9.22, "asymmetry": 0.09, "Vzz_axis": "towards a neighbouring P", "isotope": "17O", "quadrupole_coupling_size_MHz": 5.71, "highest_NQR_line_MHz": 1.71}, "O8": {"Vzz_1e21_V_per_m2": 14.7, "asymmetry": 0.3, "Vzz_axis": "at 20° to its shortest bond (to P)", "isotope": "17O", "quadrupole_coupling_size_MHz": 9.11, "highest_NQR_line_MHz": 2.68}, "O9": {"Vzz_1e21_V_per_m2": 7.98, "asymmetry": 0.02, "Vzz_axis": "towards a neighbouring P", "isotope": "17O", "quadrupole_coupling_size_MHz": 4.94, "highest_NQR_line_MHz": 1.48}, "O10": {"Vzz_1e21_V_per_m2": 9.23, "asymmetry": 0.06, "Vzz_axis": "towards a neighbouring P", "isotope": "17O", "quadrupole_coupling_size_MHz": 5.71, "highest_NQR_line_MHz": 1.71}, "O11": {"Vzz_1e21_V_per_m2": 7.83, "asymmetry": 0.14, "Vzz_axis": "towards a neighbouring P", "isotope": "17O", "quadrupole_coupling_size_MHz": 4.85, "highest_NQR_line_MHz": 1.45}, "O12": {"Vzz_1e21_V_per_m2": 13.9, "asymmetry": 0.36, "Vzz_axis": "at 22° to its shortest bond (to P)", "isotope": "17O", "quadrupole_coupling_size_MHz": 8.61, "highest_NQR_line_MHz": 2.52}, "O13": {"Vzz_1e21_V_per_m2": 14.5, "asymmetry": 0.28, "Vzz_axis": "at 19° to its shortest bond (to P)", "isotope": "17O", "quadrupole_coupling_size_MHz": 8.97, "highest_NQR_line_MHz": 2.65}, "O14": {"Vzz_1e21_V_per_m2": 9.04, "asymmetry": 0.06, "Vzz_axis": "towards a neighbouring P", "isotope": "17O", "quadrupole_coupling_size_MHz": 5.59, "highest_NQR_line_MHz": 1.68}, "O15": {"Vzz_1e21_V_per_m2": 9.36, "asymmetry": 0.07, "Vzz_axis": "towards a neighbouring P", "isotope": "17O", "quadrupole_coupling_size_MHz": 5.8, "highest_NQR_line_MHz": 1.74}, "O16": {"Vzz_1e21_V_per_m2": 14.3, "asymmetry": 0.32, "Vzz_axis": "at 19° to its shortest bond (to P)", "isotope": "17O", "quadrupole_coupling_size_MHz": 8.87, "highest_NQR_line_MHz": 2.61}, "O17": {"Vzz_1e21_V_per_m2": 9.03, "asymmetry": 0.07, "Vzz_axis": "towards a neighbouring P", "isotope": "17O", "quadrupole_coupling_size_MHz": 5.59, "highest_NQR_line_MHz": 1.68}, "O18": {"Vzz_1e21_V_per_m2": 9.45, "asymmetry": 0.14, "Vzz_axis": "towards a neighbouring P", "isotope": "17O", "quadrupole_coupling_size_MHz": 5.85, "highest_NQR_line_MHz": 1.75}, "O19": {"Vzz_1e21_V_per_m2": 14.3, "asymmetry": 0.28, "Vzz_axis": "at 19° to its shortest bond (to P)", "isotope": "17O", "quadrupole_coupling_size_MHz": 8.88, "highest_NQR_line_MHz": 2.62}, "O20": {"Vzz_1e21_V_per_m2": 14.7, "asymmetry": 0.24, "Vzz_axis": "at 18° to its shortest bond (to P)", "isotope": "17O", "quadrupole_coupling_size_MHz": 9.13, "highest_NQR_line_MHz": 2.71}, "O21": {"Vzz_1e21_V_per_m2": 14.8, "asymmetry": 0.34, "Vzz_axis": "at 18° to its shortest bond (to P)", "isotope": "17O", "quadrupole_coupling_size_MHz": 9.16, "highest_NQR_line_MHz": 2.69}, "O22": {"Vzz_1e21_V_per_m2": 7.36, "asymmetry": 0.33, "Vzz_axis": "towards a neighbouring P", "isotope": "17O", "quadrupole_coupling_size_MHz": 4.55, "highest_NQR_line_MHz": 1.34}}}, "ground_state": {"method": "r²SCAN+U", "program": "dft", "energy_above_hull_meV_per_atom": 67, "magnetic_order": "ferromagnetic", "kind_of_order_is_decided_in_this_method": false}, "notes_on_the_results": {"notes": ["By Löwdin's projections, O20's p orbital along the axis of Vzz holds 1.47 electrons, and the two across it 1.82 each on average; O21's p orbital along the axis of Vzz holds 1.48 electrons, and the two across it 1.82 each on average; O8's p orbital along the axis of Vzz holds 1.48 electrons, and the two across it 1.81 each on average. These counts move charge from anions to cations, so they compare only between sites with like neighbours, and to about 0.03 electron. In our tests such counts followed large changes of a gradient, but not always those of about 10%.", "The remaining notes are on the crystal's structure and ground state.", "The magnetic order is undecided, since the lowest states are too close to rank with confidence.", "The electrons with a U may settle in several states, and this is the lowest that a search found in this cell."]}, "run_times": {"this_property": ["r²SCAN+U single point with electric field gradients (64 atoms, 4×4×4 k-mesh, spin-polarised): 7.5 min on 16 vCPUs (Intel Xeon).", "r²SCAN+U single point (64 atoms, 4×4×4 k-mesh, spin-polarised): 8.1 min on 16 vCPUs (Intel Xeon).", "Together these used 4.2 vCPU-hours."]}}